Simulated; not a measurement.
{"formula": "Ni2PdZn3", "space_group": "P4/mmm", "property": "electric field gradients and quadrupole couplings", "method": {"name": "r²SCAN", "program": "our DFT code", "known_error": "In our tests on 74 crystals, 83 quadrupole couplings of various elements lay typically 10% from the measured ones, and within 25% four times in five, though small ones can be far off."}, "notes": ["The gradients are for atoms at rest. Vzz is the tensor's principal value of largest size. A coupling is the size of eQVzz/h, for the isotope's tabulated quadrupole moment Q (Stone, IAEA, INDC(NDS)-0833, 2021). A site's number counts its element's sites in the structure's order.", "The gradient at Pd is what is left of large parts that cancel. In our repeats of gradients over 0.3 × 10²¹ V/m² that passed our other checks, our DFT code's and VASP's sizes differed by over a quarter at 3 of 36 sites of Pd and 12 of 55 of Pt.", "The gradient at Ni is less sure than the known error says. In our repeats of gradients over 0.3 × 10²¹ V/m² that passed our other checks, our DFT code's and VASP's sizes differed by over a quarter at 17 of 48 sites of Ni and 12 of 44 of Ir, against 4% of all others."], "caution": "Some of these results are doubtful; see the notes after them.", "structure": {"cell": {"a": 2.786, "c": 9.56}, "sites": [["Ni", "2g", 0, 0, 0.3425], ["Pd", "1a", 0, 0, 0], ["Zn", "1d", 0.5, 0.5, 0.5], ["Zn", "2h", 0.5, 0.5, 0.1833]], "relaxed_in": "r²SCAN", "starting_structure": "a calculated one from the Alexandria database"}, "values": {"sites": {"Ni": {"Vzz_1e21_V_per_m2": -0.03}, "Pd": {"Vzz_1e21_V_per_m2": 6.6, "asymmetry": 0.0, "isotope": "105Pd", "quadrupole_coupling_size_MHz": 105, "highest_NQR_line_MHz": 31.6}, "Zn1": {"Vzz_1e21_V_per_m2": -0.71, "asymmetry": 0.0, "Vzz_axis": "along c", "isotope": "67Zn", "quadrupole_coupling_size_MHz": 2.09, "highest_NQR_line_MHz": 0.626}, "Zn2": {"Vzz_1e21_V_per_m2": -1.52, "asymmetry": 0.0, "Vzz_axis": "along c", "isotope": "67Zn", "quadrupole_coupling_size_MHz": 4.49, "highest_NQR_line_MHz": 1.35}}}, "ground_state": {"method": "r²SCAN", "program": "our DFT code", "energy_above_hull_meV_per_atom": 18, "magnetic_order": "none"}, "notes_on_the_results": {"notes": ["At Ni and Pd, a coarser mesh of k-points may change the gradient by up to a quarter, or by 0.04 × 10²¹ V/m² where it is small.", "At Ni the asymmetry comes out as 0.00, and 61Ni's coupling and highest NQR line as 0.137 and 0.068 MHz. Only Vzz is given as a value, and it shows only that the gradient is near zero, since in a metal so small a one may be mostly the k-mesh's noise."]}, "run_times": {"this_property": ["Our DFT code, r²SCAN single point with electric field gradients (6 atoms, 5,292 k-points): 14 s on 16 vCPUs (AMD EPYC).", "Our DFT code, r²SCAN single point with electric field gradients (6 atoms, 2,560 k-points): 25 s on 4 vCPUs (AMD EPYC).", "Together these used 5.4 vCPU-minutes."]}}